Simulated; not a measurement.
{"formula": "CaCuF5", "space_group": "C2/c", "property": "relaxed structure and formation energy", "method": {"name": "r²SCAN", "program": "dft", "known_error": "On oxides and halides in our tests, it missed measured formation enthalpies by 0.07 eV per atom and volumes by 1% on average. Its competing phases and elements may have used any of our builds. Put on one zero, their energies agreed within 0.13 meV per atom in nine of ten, but about one magnetic run in fifty ended in another state."}, "notes": ["A learned potential took the relaxation's first steps, and DFT finished it. No distortion of lower symmetry was looked for, except any that an order of spins or orbitals brings, so the crystal may be unstable against one.", "The hull is built from a list of measured and predicted phases of these elements, in the same method. Most of those were relaxed by a learned potential and then loosely by DFT, which in a few left the potential's cell as it was.", "In our tests the cohesive energies of 22 transition metals missed by 0.4 eV per atom on average, and a compound carries its elements' errors in proportion.", "A label such as F1 counts that element's sites, in the structure's order.", "The formation energy is relative to fcc Ca, fcc Cu and F₂ molecules.", "The relaxed crystal is itself among the listed phases, one from the Materials Project.", "Its gap is called direct or indirect in the zone of the magnetic cell, which is twice as large as the crystal's primitive cell and folds its bands.", "r²SCAN can choose the wrong magnetic order, or give one to a crystal that really has none."], "caution": "Some of these results are doubtful; see the notes after them.", "values": {"formation_energy_eV_per_atom": -2.76, "energy_above_hull_meV_per_atom": 9, "cohesive_energy_eV_per_atom": 4.24, "band_gap_eV": 1.42, "gap_is_direct": true, "least_direct_gap_eV": 1.42, "density_g_per_cm3": 3.42, "volume_Å3_per_atom": 13.76, "magnetic_order": "antiferromagnetic", "kind_of_order_is_decided_in_this_method": true, "net_moment_μB_per_formula_unit": 0.0, "dimensions_of_bonding": 3, "is_polar": false, "nearest_neighbours_Å": {"Cu–F": 1.84, "Ca–F": 2.2}, "neighbours": {"Ca": "7 F at 2.20 to 2.47 Å [distorted CaF₇ pentagonal bipyramid]", "Cu": "6 F (2 at 1.84, 2 at 1.89 and 2 at 1.92 Å) [CuF₆ octahedron, angles 85 to 95°]", "F1": "2 Cu at 1.92 Å (155° apart) and 1 Ca at 2.47 Å", "F2": "1 Cu at 1.89 Å and 2 Ca at 2.30 and 2.35 Å", "F3": "1 Cu at 1.84 Å and 1 Ca at 2.20 Å"}, "shortest_distances_of_other_pairs_Å": {"Ca–Cu": 3.45, "Cu–Cu": 3.75, "Ca–Ca": 3.79}, "lowest_mixture_of_other_formulas": [{"formula": "CuF3", "space_group": "R-3c", "share_of_atoms": 0.571, "formation_energy_eV_per_atom": -1.662, "structure_is_from": "our own calculations"}, {"formula": "CaF2", "space_group": "Fm-3m", "share_of_atoms": 0.429, "formation_energy_eV_per_atom": -4.245, "structure_is_from": "the Materials Project"}], "energy_above_that_mixture_meV_per_atom": 9}, "structure": {"cell": {"a": 8.902, "b": 6.374, "c": 7.491, "beta": 114.99}, "sites": [["Ca", "4e", 0, 0.454, 0.25], ["Cu", "4a", 0, 0, 0], ["F", "4e", 0, 0.0663, 0.25], ["F", "8f", 0.0132, 0.293, 0.9747], ["F", "8f", 0.2278, 0.0221, 0.6173]], "relaxed_in": "r²SCAN", "before_relaxation": {"source": "a calculated one from the Materials Project", "space_group": "C2/c", "cell": {"a": 9.028, "b": 6.458, "c": 7.711, "beta": 115.49}, "sites": [["Ca", "4e", 0, 0.4574, 0.25], ["Cu", "4a", 0, 0, 0], ["F", "4e", 0, 0.0673, 0.25], ["F", "8f", 0.0107, 0.2978, 0.9779], ["F", "8f", 0.2269, 0.0159, 0.6178]]}}, "notes_on_the_results": {"notes": ["Through its 7 F, Ca shares edges with 2 Ca and 2 Cu, and corners with 4 Cu. Through its 6 F, Cu shares edges with 2 Ca, and corners with 4 Ca and 2 Cu (Cu–F–Cu 155°).", "Another structure of this formula, one from the Materials Project in space group P2_1/c, is level with the crystal, and its volume is about 2% smaller.", "Without a U, the gap in r²SCAN of a compound with moments on an open d shell can be several times too narrow."]}, "run_times": {"relaxation_and_ground_state": ["The learned potential PET-MAD, first guess at the structure, which DFT may not use (14 atoms): 11 s on 4 vCPUs (AMD EPYC).", "r²SCAN single point, 3 runs (14 atoms): from 10 s (100 k-points, light settings) to 16 s (100 k-points, spin-polarised, light settings) on 4 vCPUs (AMD EPYC), summing to 42 s.", "r²SCAN single point, 12 runs (spin-polarised): from 8 s (14 atoms, 120 k-points, light settings) to 35 s (28 atoms, 120 k-points) on 16 vCPUs (AMD EPYC), summing to 3.0 min.", "r²SCAN relaxation, 2 runs (spin-polarised, 6 steps): 18 s (28 atoms, 30 k-points) and 21 s (14 atoms, 192 k-points) on 16 vCPUs (AMD EPYC).", "r²SCAN single point with band energies, 3 runs (28 atoms, 120 k-points, spin-polarised): from 40 s (bands at 15 k-points) to 73 s (bands at 112 k-points) on 16 vCPUs (AMD EPYC), summing to 2.8 min.", "Together these used 1.8 vCPU-hours."]}}